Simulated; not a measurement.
{"formula": "Ta2CoRu5B2", "space_group": "P4/mbm", "property": "a calculation that gave no result", "of": {"calculation": "magnetocrystalline anisotropy", "settings": {"functional": "r2SCAN", "self-consistent": false}}, "method": {"name": "magnetocrystalline anisotropy, for the crystal as relaxed in r²SCAN", "program": "dft"}, "notes": ["The remaining notes are on the crystal's structure and ground state.", "r²SCAN can give a metal moments that are too large, or that the real one lacks, and can choose the wrong order."], "structure": {"cell": {"a": 9.197, "c": 2.983}, "sites": [["Ta", "4g", 0.1767, 0.6767, 0], ["Co", "2a", 0, 0, 0], ["Ru", "2c", 0, 0.5, 0.5], ["Ru", "8j", 0.0712, 0.2137, 0.5], ["B", "4g", 0.3747, 0.8747, 0]], "relaxed_in": "r²SCAN", "starting_structure": "a calculated one from the Alexandria database"}, "ground_state": {"method": "r²SCAN", "program": "dft", "energy_above_hull_meV_per_atom": 0, "magnetic_order": "ferromagnetic"}, "notes_on_the_results": {"notes": ["The anisotropy is not settled, since spin–orbit coupling cants the spins or mixes the levels too strongly for second variation to hold. Second variation gives K = −0.387 MJ/m³, which isn't given as a value. Spin–orbit coupling is added to the collinear state by second variation. In r²SCAN the spin moments within atomic spheres are Co 2.36, Ru1 0.03, Ru2 0.27 μB. The net spin moment gives μ₀M = 0.32 T. The finest k-mesh has 4,374 points, with 142 empty bands and a smearing of 0.1 eV."]}, "run_times": {"this_calculation": ["r²SCAN single point with force-theorem magnetic anisotropy, 3 runs (20 atoms, 162 k-points, spin-polarised): from 2.7 min (1,296-point k-mesh for the non-self-consistent bands) to 14 min (4,374-point k-mesh for the non-self-consistent bands) on 16 vCPUs, summing to 19 min.", "pymatgen, Ewald sums of magnetic dipoles: 1 s on 4 vCPUs (Intel Xeon).", "Together these used 5.1 vCPU-hours."]}}